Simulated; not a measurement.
{"formula": "Ba2SrS3", "space_group": "P-3m1", "property": "dielectric response", "method": {"name": "r²SCAN perturbation theory for the field, and r²SCAN+rVV10 finite displacements for the vibrations, at 0 K", "program": "dft", "known_error": "In our tests against measurements, in r²SCAN, electronic permittivities of main-group and closed-shell compounds were typically 4% too high (65 crystals), and static ones under 20 were 4% off (85, mostly measured at room temperature)."}, "notes": ["The indices and the reflectance, at normal incidence, hold well below the gap and above the vibrations, and the polarisability is by Clausius and Mossotti's relation. A single permittivity is a mean over directions, and the single index and the reflectance follow from the mean electronic permittivity. The principal indices are listed lowest first, and the birefringence is their spread.", "Tensors have x along a and y in the plane of a and b, and a Born tensor is that of the atom at its site's listed position, with a row for each direction of the field. An element's sites are numbered in the structure's order.", "The listed frequencies are harmonic, at Γ and transverse, with each degenerate set given once. Stability away from Γ wasn't calculated.", "The remaining notes are on the crystal's structure and ground state.", "The gap in r²SCAN+rVV10 is typically 20 to 30% too narrow, by our tests."], "values": {"static_permittivity": 11.8, "electronic_permittivity": 4.4, "ionic_permittivity": 7.45, "refractive_index": 2.1, "principal_refractive_indices": [2.096, 2.096, 2.1], "birefringence": 0.004, "reflectance_below_the_gap": 0.126, "electronic_polarisability_Å3_per_formula_unit": 23.4, "static_permittivity_tensor": [[11.8, 0, 0], [0, 11.8, 0], [0, 0, 11.9]], "electronic_permittivity_tensor": [[4.39, 0, 0], [0, 4.39, 0], [0, 0, 4.41]], "born_charges_e": [{"site": "Ba", "mean": 2.56, "tensor": [[2.54, 0, 0], [0, 2.54, 0], [0, 0, 2.59]]}, {"site": "Sr", "mean": 2.39, "tensor": [[2.4, 0, 0], [0, 2.4, 0], [0, 0, 2.36]]}, {"site": "S1", "mean": -2.55, "tensor": [[-2.54, 0, 0], [0, -2.54, 0], [0, 0, -2.58]]}, {"site": "S2", "mean": -2.48}], "infrared_active_frequencies_cm-1": [81, 130, 162, 165, 176, 252], "permittivity_that_each_adds": [0.05, 0.12, 4.27, 2.37, 0.64, 0.0], "other_optical_frequencies_cm-1": [69, 116, 175, 247], "highest_polar_longitudinal_frequency_cm-1": 269}, "structure": {"cell": {"a": 4.427, "c": 10.878}, "sites": [["Ba", "2d", "1/3", "2/3", 0.3271], ["Sr", "1a", 0, 0, 0], ["S", "1b", 0, 0, 0.5], ["S", "2d", "1/3", "2/3", 0.8457]], "relaxed_in": "r²SCAN+rVV10", "starting_structure": "a calculated one from the Open Quantum Materials Database"}, "ground_state": {"method": "r²SCAN+rVV10", "program": "dft", "energy_above_hull_meV_per_atom": 12, "magnetic_order": "none"}, "notes_on_the_results": {"notes": ["Of the 7.45 that the ions add to the mean permittivity, 4.27 comes from the vibration at 162 cm⁻¹ (kinetic energy 82% S and 13% Ba), 2.37 from that at 165 cm⁻¹ (75% S and 17% Sr) and 0.64 from that at 176 cm⁻¹ (89% S and 11% Sr). The lowest vibration that adds 0.1 or more is at 130 cm⁻¹ (52% Sr, 29% Ba and 18% S), and adds 0.12. The polar vibrations' mean frequency, weighted by what each adds and taken over inverse squares, is 163 cm⁻¹.", "The lowest optical vibration's kinetic energy is 96% Ba, and the highest one's 86% S and 11% Sr.", "The structure's symmetry forbids piezoelectricity."]}, "run_times": {"this_property": ["r²SCAN+rVV10 finite-difference Γ-point phonons with their ground state (6 atoms, 72 k-points): 29 s on 16 vCPUs (Intel Xeon).", "r²SCAN DFPT permittivity and Born charges with their ground state (6 atoms, 72 k-points, further k-points of its own for the field's response): 23 s on 4 vCPUs (AMD EPYC).", "Together these used 9.3 vCPU-minutes."]}}